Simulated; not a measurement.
{"formula": "C2H5KN3O3PS2", "space_group": "P-1", "property": "surface energy and band edges", "of": {"face": "(1 -1 0)", "termination": "S, with half a plane of H at 0.22 Å and HN at 0.81 Å beneath it as cut"}, "method": {"name": "r²SCAN+rVV10 on a slab, with HSE06 for the band edges that are marked so", "program": "dft", "known_error": "In our tests on ten faces, ionisation energies were on average 0.4 eV off in HSE06 and 0.8 in r²SCAN, and up to 1.1 and 1.7 too low (MgO), and seven faces' affinities 0.3 and 0.4 eV off on average, and up to 0.9 and 1.2; the surface energy is untested."}, "notes": ["The cut isn't flat, but goes round some atoms.", "The cut breaks 3.9 K–S (3.23 to 3.42 Å) bonds per nm², besides 2.0 H···O (1.78 Å) hydrogen bonds, for the two new faces together.", "The slab is bare and stoichiometric. A learned potential (PET-OMat) chose its cut and starting positions, from which r²SCAN+rVV10 relaxed it, with its middle held. A reconstruction may have been missed.", "The remaining notes are on the crystal's structure and ground state.", "The gap in r²SCAN+rVV10 is typically 20 to 30% too narrow, by our tests."], "values": {"surface_energy_J_per_m2": 0.2, "ionisation_energy_eV": 6.15, "electron_affinity_eV": 2.29, "ionisation_energy_hse06_eV": 6.62, "electron_affinity_hse06_eV": 1.92, "gap_at_face_eV": 3.86, "tensile_surface_stress_averaged_over_directions_N_per_m": 0.1, "outer_atoms_move_out_from_slab_middle_A": {"S": 0.02}}, "structure": {"cell": {"a": 6.591, "b": 6.744, "c": 10.273, "alpha": 89.79, "beta": 75.93, "gamma": 81.79}, "sites": [["K", "2i", 0.1599, 0.3774, 0.2155], ["C", "2i", 0.2089, 0.9686, 0.6238], ["C", "2i", 0.3056, 0.2896, 0.53], ["P", "2i", 0.4112, 0.1792, 0.761], ["O", "2i", 0.114, 0.8267, 0.6131], ["O", "2i", 0.2965, 0.4063, 0.4378], ["O", "2i", 0.4178, 0.6853, 0.8929], ["N", "2i", 0.1831, 0.1377, 0.5499], ["N", "2i", 0.3446, 0.9666, 0.7042], ["N", "2i", 0.4332, 0.3008, 0.614], ["H", "2i", 0.078, 0.1402, 0.4902], ["H", "2i", 0.3385, 0.5715, 0.9058], ["H", "2i", 0.3536, 0.8457, 0.7658], ["H", "2i", 0.3883, 0.7512, 0.9817], ["H", "2i", 0.4664, 0.5924, 0.4065], ["S", "2i", 0.1665, 0.3106, 0.9014], ["S", "2i", 0.3103, 0.8688, 0.1988]], "relaxed_in": "r²SCAN+rVV10", "starting_structure": "a calculated one from the Materials Project", "slab": {"atoms": 170, "thickness_A": 21.4, "surface_cell": {"a": 10.08, "b": 10.27, "gamma": 80.7}}}, "ground_state": {"method": "r²SCAN+rVV10", "program": "dft", "energy_above_hull_meV_per_atom": 96, "magnetic_order": "none"}, "run_times": {"this_property": ["The learned potential PET-OMat, first guess at the structure, which DFT may not use (34 atoms): 20 s on 4 vCPUs (AMD EPYC).", "The learned potential PET-OMat, screening and relaxations of candidate slabs, 4 runs: from 2.5 min (at most 128 atoms, 1 face) to 13 min (at most 128 atoms, 13 faces) on 16 vCPUs (AMD EPYC), summing to 26 min.", "r²SCAN+rVV10 relaxation in a fixed cell, 6 runs (cell with vacuum): from 30 s (102 atoms, 9 k-points, 3 steps) to 81 s (170 atoms, 4 k-points, 7 steps) on 16 vCPUs (AMD EPYC), summing to 5.0 min.", "r²SCAN+rVV10 single point, 12 runs: from 8 s (34 atoms, 24 k-points) to 65 s (170 atoms, 4 k-points, cell with vacuum) on 16 vCPUs, summing to 4.6 min.", "r²SCAN+rVV10 single point with band energies, 5 runs: from 6 s (34 atoms, 12 k-points, bands at 1 k-point) to 1.7 min (170 atoms, 4 k-points, bands at 14 k-points, cell with vacuum) on 16 vCPUs, summing to 3.8 min.", "HSE06 single point with band energies (34 atoms, 12 k-points, bands at 3 k-points): 18 s on 16 vCPUs (AMD EPYC).", "HSE06 single point, 3 runs (4 k-points, cell with vacuum): from 47 s (68 atoms) to 1.7 min (102 atoms) on 16 vCPUs (AMD EPYC), summing to 3.4 min.", "Together these used 11 vCPU-hours.", "These runs were for 3 cuts of its faces together."]}}